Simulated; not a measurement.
{"title": "A matched pair for the selective deposition of Ru: Ru(EtCp)₂, with pyridine as the inhibitor, on Ru(0001) and on TiO₂", "precursor": "Ru(EtCp)₂ [bis(ethylcyclopentadienyl)ruthenium]", "inhibitor": "pyridine", "co-reactant": "H₂ [hydrogen]", "series": ["Selective deposition: Ru(EtCp)₂ [bis(ethylcyclopentadienyl)ruthenium], after each inhibitor, on two surfaces. The first is bare Ru(0001), and the second is amorphous TiO₂ with 4.1 OH per nm²", "Selective deposition: Ru(EtCp)₂ [bis(ethylcyclopentadienyl)ruthenium], after pyridine, on two surfaces. The first is bare Ru(0001), and the second is each member in turn"], "method": "Plane-wave PAW DFT, on periodic slabs. Learned potentials quenched any glass and proposed the poses and paths, and r²SCAN+rVV10 refined the lowest, so it gives the structures, bond lengths and charges. The other functionals' energies are single points on those structures, with hybrids only where the slab has a gap. A lower pose or path may exist, and only a few sorts of first reaction were searched. On a layer those were up to three sorts at what is left of the surface, and one attack on the inhibitor.", "known_errors": "Such calculations failed our test of whether they predict a measured selectivity. A kinetic rule, which we fixed beforehand, turned their energies into a call of growth on one surface, on the other, or with no selectivity. It was right for 22 of 50 published cases (44%), where always saying “no selectivity” is right for 25. Of the 25 selective cases it got 6 and had 3 backwards, and it called 9 of the other 25 selective. Where all the functionals agreed it was right for 19 of 38. On 24 further cases it got 11, as does that same guess. This tests the slabs, the energies and that rule together, and says nothing of any one energy's accuracy. The simpler comparisons of rates that are given here weren't tested themselves, and neither they nor the methods' agreement should be read as a forecast of whether or where a film grows. Each surface is one small, ideal patch, which is taken to stay as it is. A rate is that of the most reactive site that was found, however scarce, so a face with few such sites can seem as reactive as one with many. Steps, grain boundaries, dirt, later reactions, the precursor's decomposition in the gas and the growth of nuclei are left out, so a ratio of first steps' rates isn't a film's selectivity. This method's transition states missed our check against measurements: r²SCAN+rVV10 put 18 of 19, mostly of small molecules on silicon and metals, lower against the gas than experiments do, and was off by 0.38 eV on average (76% of their mean size, or 3.7 decades in a rate at 250 °C), and rev-vdW-DF2 by 0.30 eV (59%). A second check judged r²SCAN+rVV10's mean errors by pass marks that we fixed beforehand. Its measurements are mostly of small molecules, and its desorptions mostly of weakly bound ones, near 200 K. The 55 free-energy barriers to desorption from metals were 22% off, mostly too high, which passes, but is no better than guessing one value for all (rev-vdW-DF2 was 30% off, mostly too low, and misses). Without Au and Ag r²SCAN+rVV10's error is 32%, which would miss. The 31 on bare oxides and graphite were 18% off, which passes (rev-vdW-DF2 was 29% off, and misses). The 20 prefactors of desorption were 1.5 decades off, mostly too high, which only just passes, but is no better than guessing one value for all. The 16 free-energy barriers to a first reaction on metals were 26% off, mostly too low, which misses (rev-vdW-DF2 was 26% off, mostly too low, and misses). The 14 free-energy barriers to a layer's decomposition on metals were 51% off, mostly too high, which misses, and is no better than guessing one value for all (rev-vdW-DF2 was 50% off, and misses). The worst was four times too high, in a perfect layer that left its fragments no free site, and 3 more layers gave no value. The 10 chances that a precursor reacts at a collision were 4.2 decades off, too high in 8, which misses, and is no better than guessing one value for all (rev-vdW-DF2 was 4.0 decades off, too high in 8, and misses). About half of those references are our estimates from the dose that saturates a face, whereas the calculation is for its best site. The 12 chances that H₂ or CH₄ reacts at a collision with a metal were 1.6 decades off, too high in 12, which passes (rev-vdW-DF2 was 1.0 decades off, too high in 10, and passes). The 43 full layers' densities were 27% off, which misses. On metals the outcome was right for 42 of 43 molecules that react on heating, and 18 of 27 that leave whole, which misses. Another 5 of its slowest cases hadn't ended. No rate was checked for a precursor of Mo, Ru or Hf, on a native oxide, or for any precursor on a layer.", "definitions": "Energies are electronic ones, in eV, with no zero-point term. A binding energy, a top and a reaction energy count from the surface and the molecule apart, and are negative where they lie lower. A reaction's top is its highest saddle, or what stands in for one, and its products may lie higher still. Its barrier is that top above the whole molecule's bound state, as it's given. No barrier was searched between that state and the gas or a path's start, so the desorption barrier is taken as the binding's size. A reaction's values are those of the site where its path was followed, and its product may lie lower at another. A table of the fastest reaction's rates takes each method's own fastest at each temperature. But on a layer each reaction's way in from the gas was followed too, and gives the top where it's the harder step. A layer's loss counts from the intact layer, with any co-reactant apart. It's that of one of the better-held molecules, so a weaker one may go sooner, and the last ones later. A method that has no value for it is given r²SCAN+rVV10's in the fates. Those and the uptakes are a freshly dosed layer's, before any co-reactant. A star marks what is bound to the surface, and ·H a molecule or ligand that has taken up a hydrogen.", "rates": {"about": "Rates are by transition-state theory, from each named method's energies on r²SCAN+rVV10's structures, with a value for each temperature. The spread is the range of the methods' logarithms. rev-vdW-DF2 and optB88-vdW are close kin, so their agreement shows little. Gases are ideal, with their translation, rigid rotation, symmetry number and spin. Calculated vibrations are r²SCAN+rVV10's harmonic ones, of the whole molecule and of the surface's light atoms that it engages. A small imaginary one counts as real, and any under 50 cm⁻¹ is raised to that. Estimated vibrations come from a rule of ours, which turns a gas's rigid motions into soft vibrations and is fitted to calculated ones, so their prefactors are only typical ones. On 919 calculated states, most of them outside that fit, it misses the free energy's thermal part by 12% on average (about 13-fold in a rate at 280 °C), and by far more with bulky ligands, so it's shifted to match a like calculated state where there is one. For a bulky precursor that is bonded or reacting on an insulator's layer, that shift instead comes from fits of ours to how tightly its structure is held, made on about 4,000 calculated states. With each face left out in turn, they miss those states' thermal part by 5% on average (about threefold in a rate at 250 °C). They're less sure in the most crowded states, and at a top that is no saddle. On a conductor's layer the same fits are used, and are less sure, since they were made on insulators. They're corrected there by half of their mean miss on the clean face, for that precursor or else for others. Every site is taken to cover 0.2 nm², to match the calculated one, to ignore its neighbours and to trap each molecule that strikes it while it's empty. Desorption follows from that by detailed balance. “At once” marks a constant over kT/h, about 10¹³ s⁻¹, where this theory fails and no spread is given. A reaction's rate is how fast an unreacted site is converted for good, if that were its only reaction. A product can fall back until its by-product leaves, or until a further step uses it up, which is assumed to take a second. Only the time that a site spends unreacted is counted, so a rate can exceed that step's. A reaction with no barrier, whose product lies below the bound molecule, is taken straight from the gas, with no wait as that molecule, so its rate is an upper limit. A layer's group that leaves as a molecule counts as lost only once it's in the gas. An H atom that splits off an arriving molecule on a metal is assumed not to return. The rate includes the wait for a molecule, so it can't exceed the collisions, and methods that all reach that limit may still differ on the barrier. Tunnelling, other conformers and a weakly bound molecule's free gliding are left out, so the spread isn't the whole error. These are single steps on an ideal face, and not rates of growth.", "celsius": [150, 250, 350], "pressures_Pa": {"precursor": 10, "inhibitor": 100, "co-reactant": 100}}, "surfaces": {"Ru(0001)": {"is": "bare Ru(0001)", "work_function_eV": {"r²SCAN+rVV10": 5.15}}, "TiO₂": {"is": "amorphous TiO₂ with 4.1 OH per nm²", "note": "This is one patch of 1.5 nm² of one glass, whose sites differ from each other and from other patches'. It has a hollow about 5 Å deep.", "slab's_band_edges_from_the_vacuum_eV": {"r²SCAN+rVV10": {"highest_filled": -7.82, "lowest_empty": -4.6}, "HSE06-D3(BJ)": {"highest_filled": -8.55, "lowest_empty": -4.15}}}}, "precursor_on_the_clean_surfaces": {"Ru(0001)": {"cell": "1.01 nm², 64 atoms before the gas, 3×3 k-points and 510 eV", "doubts": ["Some of these results are doubtful; see the notes after them."], "whole_molecule": {"shortest_distances_Å": {"its Ru to the face's Ru": 2.56, "its C to the face's Ru": 2.14}, "its_most_stretched_bond": "Ru–C, by 114%", "bader_charge_of_the_bound_molecule_e": -0.38, "binding_energy_eV": {"r²SCAN+rVV10": -3.15, "rev-vdW-DF2": -2.7, "optB88-vdW": -2.62, "spread": "0.53 eV (17%)"}, "vibrations": "calculated", "desorption": {"log10_prefactor_per_second_at_250_C": 18.1, "log10_rate_constant_per_second": {"r²SCAN+rVV10": [-20.3, -13.0, -8.0], "rev-vdW-DF2": [-15.0, -8.6, -4.3], "optB88-vdW": [-14.0, -7.9, -3.7], "spread": [6.3, 5.1, 4.3]}}}, "fastest_reaction_by_r²SCAN+rVV10_at_250_C": {"equation": "Ru(EtCp)₂ → C₁₄H₁₇Ru* + H*, by C–H scission", "doubts": ["Its top is the highest structure on the lowest way through all that DFT's search calculated, and may be no true saddle.", "Some of these results are doubtful; see the notes after them."], "sort": "scission of one of its C–H bonds", "lengths_at_its_top_Å": {"C–H, parting": 1.44}, "bader_charge_of_the_gas's_atoms_at_its_end_e": -0.59, "reaction_energy_eV": {"r²SCAN+rVV10": -3.94, "rev-vdW-DF2": -3.44, "optB88-vdW": -3.31, "spread": "0.63 eV (16%)"}, "vibrations": "calculated", "log10_prefactor_per_second_at_250_C": 13.0, "notes_on_the_results": {"doubts": ["An approximate top stands in for its transition state, so its rate is rough.", "On its path the molecule comes near its periodic image, so the values include that contact."]}}, "other_reactions": [{"equation": "Ru(EtCp)₂ → Ru(EtCp)* + EtCp*", "no_result": "DFT followed it, but its top, its product or its rate was unsound, so its values are left out. As calculated it wasn't clearly faster than those that are given, though it might be."}], "notes_on_the_results": {"doubts": ["The bound molecule comes within 2.3 Å of its periodic image, so its energy includes that contact.", "The bound molecule has a bond far longer than in the gas (Ru–C, by 114%), so it's only loosely called whole. Its binding, and the barriers that count from it, are those of a molecule that has already opened or partly come apart."]}}}, "inhibitor_on_the_clean_surfaces": {"Ru(0001)": {"cell": "1.01 nm², 64 atoms before the gas, 3×3 k-points and 510 eV", "whole_molecule": {"shortest_distances_Å": {"its N to the face's Ru": 2.08, "its C to the face's Ru": 2.15}, "its_most_stretched_bond": "C–N, by 4%", "bader_charge_of_the_bound_molecule_e": -0.53, "binding_energy_eV": {"r²SCAN+rVV10": -2.79, "rev-vdW-DF2": -2.39, "optB88-vdW": -2.14, "spread": "0.65 eV (23%)"}, "vibrations": "calculated", "desorption": {"log10_prefactor_per_second_at_250_C": 17.9, "log10_rate_constant_per_second": {"r²SCAN+rVV10": [-15.4, -9.0, -4.7], "rev-vdW-DF2": [-10.6, -5.1, -1.4], "optB88-vdW": [-7.6, -2.7, 0.6], "spread": [7.8, 6.3, 5.3]}}}, "fastest_reaction_by_r²SCAN+rVV10_at_250_C": {"equation": "pyridine → C₅H₄N* + H*, by C–H scission", "doubts": ["Some of these results are doubtful; see the notes after them."], "sort": "scission of one of its C–H bonds", "lengths_at_its_top_Å": {"C–H, parting": 1.62}, "bader_charge_of_the_gas's_atoms_at_its_end_e": -0.96, "reaction_energy_eV": {"r²SCAN+rVV10": -2.65, "rev-vdW-DF2": -2.24, "optB88-vdW": -1.93, "spread": "0.72 eV (27%)"}, "vibrations": "calculated", "log10_prefactor_per_second_at_250_C": 12.8, "notes_on_the_results": {"doubts": ["By r²SCAN+rVV10 at 250 °C its H could return within a second, so its rate holds only if that H is carried off."]}}}, "TiO₂": {"whole_molecule": {"shortest_distances_Å": {"its N to the face's Ti": 2.25}, "bader_charge_of_the_bound_molecule_e": 0.12, "binding_energy_eV": {"r²SCAN+rVV10": -1.39, "rev-vdW-DF2": -1.22, "optB88-vdW": -1.4, "HSE06-D3(BJ)": -1.44, "ωB97M-V": -1.41, "spread": "0.22 eV (16%)"}, "vibrations": "calculated", "desorption": {"log10_prefactor_per_second_at_250_C": 17.1, "log10_rate_constant_per_second": {"r²SCAN+rVV10": [2.1, 5.0, 6.9], "rev-vdW-DF2": [4.1, 6.6, 8.3], "optB88-vdW": [2.0, 4.9, 6.9], "HSE06-D3(BJ)": [1.6, 4.6, 6.6], "ωB97M-V": [1.9, 4.8, 6.8], "spread": [2.5, 2.0, 1.7]}}}, "fastest_reaction_by_r²SCAN+rVV10_at_250_C": {"equation": "pyridine → C₅H₅N(H)*, with what it took from the face in brackets", "doubts": ["Some of these results are doubtful; see the notes after them."], "sort": "a reaction in which the face's O–H bond parts", "bader_charge_of_the_gas's_atoms_at_its_end_e": 0.31, "reaction_energy_eV": {"r²SCAN+rVV10": -1.44, "rev-vdW-DF2": -1.4, "optB88-vdW": -1.61, "HSE06-D3(BJ)": -1.61, "ωB97M-V": -1.44, "spread": "0.21 eV (15%)"}, "vibrations": "calculated", "notes_on_the_results": {"doubts": ["No barrier was found on the path to its product. By r²SCAN+rVV10 at 250 °C its product mostly falls back, so its rate rests on the assumed further step, and would be higher if that is quicker."]}}}}, "inhibitor_layers": {"Ru(0001)": {"form": "a layer of C₅H₄N from pyridine, held by C–Ru and N–Ru bonds (pyridine → C₅H₄N* + ½ H₂)", "molecules_in_the_cell": 8, "molecules_per_nm2": 5.1, "height_Å": 5.2, "bonds_to_the_face": {"N–Ru": {"for_each_molecule": 1.2, "mean_Å": 2.16}, "C–Ru": {"for_each_molecule": 1.4, "mean_Å": 2.13}}, "share_of_the_face_hidden_from_above": 0.98, "widest_opening_from_above_Å": 0.4, "widest_opening_with_one_missing_Å": 1.7, "energy_of_adding_the_first_eV": {"r²SCAN+rVV10": -1.98, "rev-vdW-DF2": -1.7, "optB88-vdW": -1.46, "spread": "0.52 eV (26%)"}}, "TiO₂": {"form": "a layer of C₅H₆N from pyridine, in place of some of the face's H (pyridine + H* → C₅H₆N*)", "doubts": ["Some of these results are doubtful; see the notes after them."], "molecules_in_the_cell": 2, "molecules_per_nm2": 1.4, "height_Å": 1.5, "hydrogen_bonds": {"its N–H to the face's O": {"for_each_molecule": 1.0, "mean_Å": 1.77}}, "share_of_the_face_hidden_from_above": 0.37, "widest_opening_from_above_Å": 6.5, "widest_opening_with_one_missing_Å": 7.6, "face's_protons_left_in_the_cell": {"O–H": 4}, "energy_of_adding_the_first_eV": {"r²SCAN+rVV10": -1.44, "rev-vdW-DF2": -1.4, "optB88-vdW": -1.61, "HSE06-D3(BJ)": -1.62, "ωB97M-V": -1.44, "spread": "0.22 eV (15%)"}, "notes_on_the_results": {"doubts": ["The layer that we call full hides 37% of the face, not counting the face's own groups, and has an opening 6.5 Å wide. One more molecule can be added, and only our criterion on its energy stops the layer there."]}}}, "precursor_on_a_full_layer": {"Ru(0001)": {"cell": "1.57 nm², with 180 atoms in the slab and its layer, 2×2 k-points and a cutoff of 510 eV", "not_searched": ["The clean face's reaction Ru(EtCp)₂ → Ru(EtCp)* + EtCp* wasn't searched here."], "whole_molecule": {"shortest_distances_Å": {"its C to an inhibitor's H": 2.68}, "height_of_its_Ru_above_the_undisturbed_layer's_highest_heavy_atom_Å": 3.9, "bader_charge_of_the_bound_molecule_e": 0.01, "binding_energy_eV": {"r²SCAN+rVV10": -0.63, "rev-vdW-DF2": -0.54, "optB88-vdW": -0.78, "spread": "0.24 eV (38%)"}, "vibrations": "estimated", "desorption": {"log10_rate_constant_per_second": {"r²SCAN+rVV10": [12.1, "at once", "at once"], "rev-vdW-DF2": ["at once", "at once", "at once"], "optB88-vdW": [10.3, 11.8, 12.8]}}}}, "TiO₂": {"note": "These take the layer as given, though r²SCAN+rVV10 doesn't show it to stay at 150 or 250 or 350 °C.", "not_searched": ["The clean face's reaction Ru(EtCp)₂ → Ru(EtCp)* + EtCp* wasn't searched here."], "whole_molecule": {"shortest_distances_Å": {"its Ru to the face's H": 2.73}, "height_of_its_Ru_above_the_undisturbed_layer's_highest_heavy_atom_Å": 1.0, "bader_charge_of_the_bound_molecule_e": 0.03, "binding_energy_eV": {"r²SCAN+rVV10": -0.98, "rev-vdW-DF2": -0.82, "optB88-vdW": -1.2, "HSE06-D3(BJ)": -1.13, "spread": "0.38 eV (39%)"}, "vibrations": "estimated", "desorption": {"log10_prefactor_per_second_at_250_C": 18.2, "log10_rate_constant_per_second": {"r²SCAN+rVV10": [7.9, 9.9, 11.2], "rev-vdW-DF2": [9.7, 11.4, 12.5], "optB88-vdW": [5.3, 7.8, 9.5], "HSE06-D3(BJ)": [6.2, 8.5, 10.0], "spread": [4.4, 3.6, 3.0]}}}, "fastest_reaction_by_r²SCAN+rVV10_at_250_C": {"equation": "O–H* + Ru(EtCp)₂ → O–Ru(EtCp)* + EtCpH", "doubts": ["Some of these results are doubtful; see the notes after them."], "sort": "exchange of its EtCp with the face's O–H", "lengths_at_its_top_Å": {"O–H, parting": 1.26, "H–C, forming": 1.36, "Ru–O, forming": 2.09}, "reaction_energy_with_the_by_product_in_the_gas_eV": {"r²SCAN+rVV10": 1.49, "rev-vdW-DF2": 1.58, "optB88-vdW": 1.27, "HSE06-D3(BJ)": 1.62, "spread": "0.35 eV (23%)"}, "desorption_barrier_of_the_by_product_eV": {"r²SCAN+rVV10": 0.91, "rev-vdW-DF2": 0.88, "optB88-vdW": 1.08, "HSE06-D3(BJ)": 0.79, "spread": "0.29 eV (32%)"}, "vibrations": "estimated", "log10_prefactor_per_second_at_250_C": 13.0, "notes_on_the_results": {"doubts": ["The search met a form of the layer that lies 0.22 eV below the one that it was given, and its energies count from that.", "Other bonds changed too, or an inhibitor was pushed up, and the energies include that."]}}, "other_reactions": [{"equation": "[C₅H₅N]H* + Ru(EtCp)₂ → [C₅H₅N]Ru(EtCp)* + EtCpH, where the inhibitor's group is in square brackets", "r²SCAN+rVV10": {"reaction_energy_with_the_by_product_in_the_gas_eV": 0.57}, "notes_on_the_results": {"doubts": ["The search met a form of the layer that lies 0.22 eV below the one that it was given, and its energies count from that."]}}], "notes_on_the_results": {"doubts": ["The search met a form of the layer that lies 0.22 eV below the one that it was given, and its energies count from that."]}}}, "precursor_on_a_layer_with_one_molecule_missing": {"Ru(0001)": {"cell": "1.57 nm², with 170 atoms in the slab and its layer, 2×2 k-points and a cutoff of 510 eV", "not_searched": ["The clean face's reaction Ru(EtCp)₂ → Ru(EtCp)* + EtCp* wasn't searched here."], "whole_molecule": {"shortest_distances_Å": {"its Ru to an inhibitor's H": 3.06}, "height_of_its_Ru_above_the_undisturbed_layer's_highest_heavy_atom_Å": 3.3, "bader_charge_of_the_bound_molecule_e": 0.0, "binding_energy_eV": {"r²SCAN+rVV10": -0.69, "rev-vdW-DF2": -0.58, "optB88-vdW": -0.81, "spread": "0.23 eV (33%)"}, "vibrations": "estimated", "desorption": {"log10_prefactor_per_second_at_250_C": 18.2, "log10_rate_constant_per_second": {"r²SCAN+rVV10": [11.3, 12.7, "at once"], "rev-vdW-DF2": [12.7, "at once", "at once"], "optB88-vdW": [9.9, 11.5, 12.6], "spread": [2.8, null, null]}}}, "fastest_reaction_by_r²SCAN+rVV10_at_250_C": {"equation": "Ru(EtCp)₂ → C₁₄H₁₇Ru* + H*, by C–H scission", "doubts": ["Some of these results are doubtful; see the notes after them."], "sort": "scission of one of its C–H bonds", "lengths_at_its_top_Å": {"C–H, parting": 1.61}, "reaction_energy_eV": {"r²SCAN+rVV10": 0.35, "rev-vdW-DF2": 0.67, "optB88-vdW": 0.61, "spread": "0.32 eV (91%)"}, "vibrations": "estimated", "log10_prefactor_per_second_at_250_C": 12.5, "notes_on_the_results": {"doubts": ["By r²SCAN+rVV10 at 250 °C its H could return within a second, so its rate holds only if that H is carried off.", "The search met a form of the layer that lies 0.22 eV below the one that it was given, and its energies count from that.", "The search moved inhibitors by up to 1.6 Å across the face, and the energies include that. No barrier to those moves was calculated, so the layer may block more than this shows."]}}, "notes_on_the_results": {"doubts": ["The search met a form of the layer that lies 0.22 eV below the one that it was given, and its energies count from that."]}}, "TiO₂": {"note": "These take the layer as given, though r²SCAN+rVV10 doesn't show it to stay at 150 or 250 or 350 °C.", "not_searched": ["The clean face's reaction Ru(EtCp)₂ → Ru(EtCp)* + EtCp* wasn't searched here."], "whole_molecule": {"shortest_distances_Å": {"its C to the face's Ti": 3.22}, "height_of_its_Ru_above_the_undisturbed_layer's_highest_heavy_atom_Å": 2.3, "bader_charge_of_the_bound_molecule_e": 0.05, "binding_energy_eV": {"r²SCAN+rVV10": -1.0, "rev-vdW-DF2": -0.81, "optB88-vdW": -1.14, "HSE06-D3(BJ)": -1.13, "spread": "0.33 eV (33%)"}, "vibrations": "estimated", "desorption": {"log10_prefactor_per_second_at_250_C": 18.2, "log10_rate_constant_per_second": {"r²SCAN+rVV10": [7.7, 9.7, 11.1], "rev-vdW-DF2": [9.9, 11.5, 12.6], "optB88-vdW": [6.0, 8.4, 9.9], "HSE06-D3(BJ)": [6.1, 8.4, 10.0], "spread": [3.9, 3.1, 2.7]}}}, "fastest_reaction_by_r²SCAN+rVV10_at_250_C": {"equation": "O–H* + Ru(EtCp)₂ → O–Ru(EtCp)* + EtCpH", "sort": "exchange of its EtCp with the face's O–H", "lengths_at_its_top_Å": {"O–H, parting": 1.29, "H–C, forming": 1.36, "Ru–O, forming": 2.14}, "reaction_energy_with_the_by_product_in_the_gas_eV": {"rev-vdW-DF2": 1.15, "optB88-vdW": 0.88, "HSE06-D3(BJ)": 1.15}, "desorption_barrier_of_the_by_product_eV": {"r²SCAN+rVV10": 0.98, "rev-vdW-DF2": 0.84, "optB88-vdW": 1.1, "HSE06-D3(BJ)": 0.96, "spread": "0.26 eV (27%)"}, "vibrations": "calculated and estimated", "log10_prefactor_per_second_at_250_C": 13.0}, "other_reactions": [{"equation": "[C₅H₅N]H* + Ru(EtCp)₂ → [C₅H₅N]Ru(EtCp)* + EtCpH, where the inhibitor's group is in square brackets", "r²SCAN+rVV10": {"reaction_energy_with_the_by_product_in_the_gas_eV": 0.72}}]}}, "comparison": {"about": "These are calculated steps on ideal slabs, and no forecast of whether or where a film grows, even where the methods agree. A rule that we built on such steps called 22 of 50 published cases of selective deposition rightly (44%), where always saying “no selectivity” gets 25. What follows comes from the same states as the rates above. The precursor's uptake is how often an empty site gains it for at least a second. Where the bound molecule stays that long, every collision is assumed to count, less any that a calculated saddle before that state turns back. Otherwise it's the collisions times the chance of its likeliest reaction that leaves its central atom there. It has a range where a product can fall back or carry that atom off, or where the whole molecule, if it ignored its neighbours, would fill most sites but leaves within a second, as the further step that uses that state up takes a second or no time. Where r²SCAN+rVV10 has a by-product leave within that second, its calculated exit is the further step, and gives no range. By our own criterion the inhibitor stays where a lone molecule takes the layer's form within 100 s at 100 Pa, and then can't return to the gas within a second. A form that loses an H to a metal, or an acidic one to a bare metallic nitride's N or a metal's adsorbed O (whose hop to the metal is assumed), stays instead unless it's over 0.2 eV uphill in free energy, with that H adsorbed or gone as H₂ at 0.1 Pa, and always where we lack the H's energy. The layer is then taken to be complete, unless heat removes one of its molecules, or takes one over the top of a scission on a metal (other than a β hydrogen's), within a second, which may only thin it, and the precursor then has no rate. Nor has it where a form that wouldn't last crosses such a top, or loses one of two fragments other than H, sooner than it returns to the gas. Otherwise, where no form stays the surface is taken to be clean, though a few molecules may still break there, and where only another form does, whose layer wasn't calculated, the precursor has no rate. A layer is full by our own cut-off on what a further molecule gains, and a missing molecule's site is as it was before the inhibitor came. Further bonds, cross-links and reactions of a molecule's leftover ligands are left out, and only a few sorts of loss were searched. A form that has given off a by-product is assumed not to return, though on a hydroxylated oxide it might, by taking a neighbouring OH's proton.", "the_inhibitor's_fate": {"Ru(0001)": {"note": "These leave out its decomposition, which has no calculated rate.", "r²SCAN+rVV10": ["stays unless it decomposes", "stays unless it decomposes", "stays unless it decomposes"], "rev-vdW-DF2": ["stays unless it decomposes", "stays unless it decomposes", "stays unless it decomposes"], "optB88-vdW": ["stays unless it decomposes", "stays unless it decomposes", "stays unless it decomposes"]}, "TiO₂": {"note": "These leave out its decomposition, which has no calculated rate.", "r²SCAN+rVV10": ["doesn't stay", "doesn't stay", "doesn't stay"], "rev-vdW-DF2": ["doesn't stay", "doesn't stay", "doesn't stay"], "optB88-vdW": ["stays, but may thin as its last molecule goes back", "doesn't stay", "doesn't stay"], "HSE06-D3(BJ)": ["stays, but may thin as its last molecule goes back", "doesn't stay", "doesn't stay"], "ωB97M-V": ["doesn't stay", "doesn't stay", "doesn't stay"]}}, "log10_of_the_precursor's_uptake_on_Ru(0001)_over_that_on_TiO₂": {"without the inhibitor": {"r²SCAN+rVV10": ["0.0 to 13.8", 11.3, 9.8], "rev-vdW-DF2": [14.1, 11.6, 10.2], "optB88-vdW": ["0.0 to 10.8", 9.4, 8.0], "spread": [14.1, 2.2, 2.2]}}, "at_250_C": {"the inhibitor": "By r²SCAN+rVV10, on Ru(0001) the inhibitor stays unless it decomposes, and on TiO₂ it doesn't stay. On Ru(0001) no rate is given for the layer's loss by heat or H₂. The film's own surface is like Ru(0001), so in this model further doses of the inhibitor would fare on the film as they do there.", "without the inhibitor": "By r²SCAN+rVV10, on Ru(0001) the precursor binds by 3.2 eV and stays, and is assumed to be taken up at every collision, which is an upper limit, as any barrier on its way in is left out. On Ru(0001) its bound state already has a bond far longer than in the gas, and so is partly reacted. On TiO₂ the precursor is taken up by reacting (O–H* + Ru(EtCp)₂ → O–Ru(EtCp)* + EtCpH), at about 10^-7 s⁻¹. Its calculated uptake is at least tenfold faster on Ru(0001) by all 3 methods."}}, "run_times": {"about": "Measured hours of all the calculations that this pair draws on, most of which other records share. A card is a GPU.", "programs": ["dft", "dft", "PET-MAD-S 1.6.0", "simple-dftd3 1.7"], "r²SCAN+rVV10": {"core_hours": 1951.82, "card_hours": 0.7}, "rev-vdW-DF2": {"core_hours": 180.47}, "optB88-vdW": {"core_hours": 173.74}, "HSE06-D3(BJ)": {"core_hours": 10.38, "card_hours": 0.27}, "ωB97M-V": {"core_hours": 0.21, "card_hours": 0.13}, "searches, and other runs": {"core_hours": 556.82, "card_hours": 0.25}}}